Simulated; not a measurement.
{"property": "charge levels of a point defect", "host": "wurtzite AlN", "formula": "AlN", "space_group": "P6_3mc", "defect": "As on a site of N", "symbol": "As_N", "method": "The defects' values and the gaps are calculated by DFT, and not measured. The main ones are the hybrid HSE06's, with PBE0's and r²SCAN's beside them where those were obtained. The program is the DFT code, a plane-wave PAW code, at 420 eV, with one mean-value k-point in each supercell. In every functional the cell is held at r²SCAN's lattice, and the host's sites and the distances between them are r²SCAN's. At each charge r²SCAN relaxed many starts in the small cell (sites, bonds made or broken, spins and random moves), and the best of those in the main cell. HSE06 then relaxed the best few at the charges that might be stable, with further starts where a carrier might settle on one atom. PBE0, whose gap is wider, relaxed HSE06's lowest states again. Charged cells have Kumagai and Oba's correction (Phys. Rev. B 89, 195205), by our own code, with the static permittivity. Band edges are the perfect crystal's in the same functional, a hybrid's from a coarse mesh plus r²SCAN's change to a fine one, and they aren't shifted to the measured gap. As a check of the size, r²SCAN's lowest structures were relaxed again in the large cell. There is no spin–orbit coupling, dispersion term or vibrational energy. Each run's spin is collinear and fixed. Open shells with no net spin were tried only on dangling bonds in a covalent crystal, or where some moments had turned over by themselves. Holes on separate anions were mostly tried only with parallel spins, so their net spin is undecided.", "known_error": "Against 60 measured levels of pairs, most of them in Si and none a deep one in an oxide, this method's HSE06 missed by 0.09 eV on average and by at most 0.42, so close levels or spins may be in the wrong order, and 14 of the 60 came out metastable or at or beyond a band's edge. Against 18 measured binding energies HSE06 missed by 0.21 eV on average and by at most 0.74, nearly always binding too strongly. Other functionals' values weren't checked against measurements. Levels in wide-gap oxides and nitrides are probably less sure, since they move with the share of exact exchange. The large cell moved about 95% of r²SCAN's levels and bindings by 0.09 eV or less, though it tends to move a layered host's further. Searching 61 defects again, with three times the random moves, found a lower state in HSE06 for 5 of them, by 0.2 to 0.5 eV, and at 7 of 183 stable charges.", "definitions": "Each charge has the lowest sites, shape and spin that were found for it, so a level may join states on unlike sites. Levels are thermodynamic. Stable charges, structures and unlabelled values are HSE06's. A level at or just beyond an edge is of a localised state, and may lie inside the real gap, above all where HSE06's is too narrow. Another functional's values are for the same charges, from its own valence band, and may lie outside its own gap. They're left out where no such state was obtained in it, or its lowest isn't counted. A state isn't counted if a carrier has over 30% of its weight spread on the far half of the atoms, so shallow, hydrogen-like levels are missing, and such a donor or acceptor shows as charged across the gap. Nor is one in which the host breaks down at an extreme charge, by joining its anions with more holes than the parts bring or by further atoms leaving their sites, though most that have a milder charge's shape do count, as do most pairs with v_O at +2. Such states weren't searched in full. A state's energy is its cell's less the perfect cell's, with its electrons exchanged at the valence band's top and no reservoir for its atoms. Its nearest atoms are in Å from its middle. An atom's moment is the spin in its share of the cell, which can be a neighbour's dangling bond's. A small v is a vacancy.", "notes_with_values_in_HSE06_unless_they_name_another_method": ["Some of these results are doubtful; see the notes after them."], "band_gap_eV": {"HSE06": 5.6, "PBE0": 6.32, "r2SCAN": 4.88}, "stable_charges_in_HSE06": [3, 2, 1, 0], "charge_transition_levels": [{"transition": "(+3/+2)", "above_valence_band_eV": {"HSE06": 0.38, "PBE0": 0.76, "r2SCAN": -0.38, "r2SCAN_in_the_large_cell": -0.4}, "below_conduction_band_in_HSE06_eV": 5.22}, {"transition": "(+2/+1)", "above_valence_band_eV": {"HSE06": 0.62, "PBE0": 0.98, "r2SCAN": 0.15, "r2SCAN_in_the_large_cell": 0.11}, "below_conduction_band_in_HSE06_eV": 4.98}, {"transition": "(+1/0)", "above_valence_band_eV": {"HSE06": 1.25, "PBE0": 1.61, "r2SCAN": 0.76, "r2SCAN_in_the_large_cell": 0.78}, "below_conduction_band_in_HSE06_eV": 4.35}], "levels_at_or_just_beyond_an_edge_in_HSE06": [{"transition": "(0/-1)", "above_valence_band_eV": {"HSE06": 5.73, "PBE0": 6.11, "r2SCAN": 5.09, "r2SCAN_in_the_large_cell": 5.1}, "below_conduction_band_in_HSE06_eV": -0.13, "below_conduction_band_in_PBE0_eV": 0.21}], "states": [{"method": "HSE06", "charge": 4, "stable_for_fermi_levels_eV": null, "net_spin_μB": 0, "structure": "One As lies 0.98 Å from a 4-fold site of N, with 2 N at 1.92 to 2.06 Å and 3 Al at 2.26 to 2.59 Å. Of the host's other atoms, these have drawn together: Al–Al from 3.07 to 2.54 Å, Al–Al from 3.07 to 2.53 Å, Al–N from 3.08 to 1.98 Å and Al–N from 3.08 to 2.19 Å. Of the host's other atoms, these have drawn apart: Al–N from 1.90 to 2.96 Å.", "energy_eV": {"HSE06": -4470.127}, "of_which_Kumagai_Oba_correction_eV": 3.375}, {"method": "HSE06", "charge": 3, "stable_for_fermi_levels_eV": [0.0, 0.38], "net_spin_μB": 1, "structure": "One As lies 0.56 Å from a 4-fold site of N, with 1 N at 1.96 Å and 4 Al at 2.28 to 2.53 Å. Of the host's other atoms, these have drawn together: Al–N from 3.08 to 2.20 Å, Al–Al from 3.07 to 2.55 Å, Al–Al from 3.07 to 2.55 Å and N–Al from 3.08 to 2.01 Å. Of the host's other atoms, these have drawn apart: Al–N from 1.90 to 3.09 Å. Its largest moments, in μB, are 0.51 on As.", "energy_eV": {"HSE06": -4470.197}, "of_which_Kumagai_Oba_correction_eV": 2.007, "nearest_atoms": ["As 0.00 0.00 0.00", "N -1.02 0.60 -1.57", "Al -1.64 0.99 1.25", "Al 0.41 -0.23 -2.42", "Al 0.31 -2.25 1.07", "Al 2.10 0.89 1.09", "Al -1.26 0.75 -4.65"], "next_state_found": {"method": "HSE06", "higher_by_eV": {"HSE06": 0.28}, "net_spin_μB": 3, "structure": "One As lies 0.36 Å from a 4-fold site of N, with 4 Al at 2.44 to 2.46 Å and 3 N at 2.88 to 2.89 Å. Of the host's other atoms, these have drawn together: Al–Al from 3.07 to 2.57 Å, Al–Al from 3.07 to 2.58 Å, Al–Al from 3.07 to 2.57 Å and N–Al from 3.08 to 2.03 Å. Its largest moments, in μB, are 1.39 on As."}}, {"method": "HSE06", "charge": 2, "stable_for_fermi_levels_eV": [0.38, 0.62], "net_spin_μB": 2, "structure": "One As lies on a 4-fold site of N, with 4 Al at 2.31 to 2.49 Å. Of the host's other atoms, these have drawn together: N–Al from 3.08 to 2.15 Å. Its largest moments, in μB, are 0.96 on As.", "energy_eV": {"HSE06": -4469.822}, "of_which_Kumagai_Oba_correction_eV": 0.991, "nearest_atoms": ["As 0.00 0.00 0.00", "Al 0.00 -2.14 0.88", "Al 1.85 1.17 0.91", "Al -1.85 1.17 0.92", "Al 0.00 0.02 -2.49"], "next_state_found": {"method": "HSE06", "higher_by_eV": {"HSE06": 0.03}, "net_spin_μB": 0, "structure": "One As lies 0.45 Å from a 4-fold site of N, with 1 N at 2.08 Å and 4 Al at 2.26 to 2.46 Å. Of the host's other atoms, these have drawn together: Al–Al from 3.07 to 2.57 Å, Al–Al from 3.07 to 2.57 Å, Al–N from 3.08 to 2.07 Å and Al–N from 3.08 to 2.26 Å. Of the host's other atoms, these have drawn apart: Al–N from 1.90 to 3.04 Å."}}, {"method": "HSE06", "charge": 1, "stable_for_fermi_levels_eV": [0.62, 1.25], "net_spin_μB": 1, "structure": "One As lies on a 4-fold site of N, with 4 Al at 2.26 to 2.47 Å. Its largest moments, in μB, are 0.49 on As.", "energy_eV": {"HSE06": -4469.203}, "of_which_Kumagai_Oba_correction_eV": 0.31, "nearest_atoms": ["As 0.00 0.00 0.00", "Al -1.84 1.07 0.76", "Al 1.85 1.07 0.76", "Al 0.00 -2.14 0.75", "Al 0.01 0.00 -2.47"]}, {"method": "HSE06", "charge": 0, "stable_for_fermi_levels_eV": [1.25, 5.6], "net_spin_μB": 0, "structure": "One As lies on a 4-fold site of N, with 4 Al at 2.23 to 2.27 Å.", "energy_eV": {"HSE06": -4467.957}, "of_which_Kumagai_Oba_correction_eV": 0, "nearest_atoms": ["As 0.00 0.00 0.00", "Al 1.81 1.05 0.76", "Al -1.81 1.06 0.76", "Al 0.00 -2.10 0.76", "Al 0.00 0.00 -2.27"]}, {"method": "HSE06", "charge": -1, "stable_for_fermi_levels_eV": null, "net_spin_μB": 1, "structure": "One As lies on a 4-fold site of N, with 4 Al at 2.24 to 2.29 Å. Its largest moments, in μB, are 0.28 on Al.", "energy_eV": {"HSE06": -4462.23}, "of_which_Kumagai_Oba_correction_eV": 0.069}, {"method": "HSE06", "charge": -2, "stable_for_fermi_levels_eV": null, "net_spin_μB": 0, "structure": "One As lies on a 4-fold site of N, with 4 Al at 2.24 to 2.33 Å. Of the host's other atoms, these have drawn together: Al–Al from 3.11 to 2.47 Å and Al–Al from 3.11 to 2.47 Å.", "energy_eV": {"HSE06": -4456.044}, "of_which_Kumagai_Oba_correction_eV": 0.566}], "search": {"charges_tried": [-2, -1, 0, 1, 2, 3, 4, 5, 6], "r2SCAN_relaxations_in_the_small_cell": 569, "r2SCAN_relaxations_in_the_main_cell": 54, "HSE06_relaxations": 25}, "host_crystal": {"lattice": "relaxed in r²SCAN", "primitive_cell_Å": ["3.1066 0.0000 0.0000", "-1.5533 2.6904 0.0000", "0.0000 0.0000 4.9785"], "atoms_Å": ["Al 0.0000 1.7936 0.0010", "Al 1.5533 0.8968 2.4902", "N 0.0000 1.7936 1.9008", "N 1.5533 0.8968 4.3900"], "static_permittivity_in_r2SCAN_xx_yy_zz": [7.7, 7.7, 9.1], "supercells": {"small": {"atoms": 72, "nearest_image_Å": 9.6}, "main": {"atoms": 160, "nearest_image_Å": 12.4, "matrix": [[-4, 0, 0], [1, -2, 2], [2, 5, 0]], "k_point": [0.188, 0.145, 0.25]}, "large": {"atoms": 320, "nearest_image_Å": 15.9}}}, "notes_on_the_results": {"notes_with_values_in_HSE06_unless_they_name_another_method": ["As_N(+2) has another spin within 0.1 eV, so its spin is undecided.", "In HSE06, for Fermi levels from 0.00 to 0.24 eV, the atoms of As_N are lowest at the charge +6, by up to 0.71 eV, with an atom on or near another's site. That is taken as another defect and isn't counted, so the charges that are given as stable there are only metastable. There: One Al lies between the sites, with 5 N at 1.81 to 2.15 Å, 4 Al at 2.40 to 2.49 Å and 1 As at 2.55 Å. One As lies 0.91 Å from a 4-fold site of Al, with 3 N at 1.88 to 1.91 Å and 1 Al at 2.55 Å. A 4-fold site of N is empty, 3.62 Å from the Al and 1.46 Å from the As. Those two atoms are 2.55 Å apart. Of the host's other atoms, these have drawn together: Al–N from 3.08 to 2.18 Å and Al–N from 3.08 to 2.05 Å. Of the host's other atoms, these have drawn apart: Al–N from 1.90 to 2.97 Å."]}, "run_times": ["search of many r²SCAN relaxations, four at a time, in the small cell, 9 runs (72 atoms): 362 to 1,216 s each on 16 vCPUs (AMD EPYC).", "r²SCAN relaxation, in the main cell, 55 runs: 26 to 243 s each on 8 vCPUs (AMD EPYC, Intel Xeon).", "HSE06 band edges, in the primitive cell (4 atoms): 8 s on 32 vCPUs (AMD EPYC).", "r²SCAN band edges, in the primitive cell, 2 runs (4 atoms): 6 to 10 s each on 32 vCPUs (AMD EPYC).", "HSE06 relaxation, in the main cell, 26 runs: 5 to 13 s each on one H100.", "r²SCAN relaxation, in the large cell: 29 s on 32 vCPUs (AMD EPYC).", "r²SCAN relaxation, in the large cell, 7 runs: 5 to 7 s each on one H100.", "PBE0 relaxation, in the main cell, 8 runs: 4 to 9 s each on one H100.", "PBE0 band edges, in the primitive cell (4 atoms): 9 s on 32 vCPUs (AMD EPYC)."]}